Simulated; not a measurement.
{"formula": "NiRh4Zn2Ge", "space_group": "P4/mmm", "property": "optical response and colour of a metal", "method": {"name": "r²SCAN", "program": "dft", "known_error": "In our tests on 21 metals, its reflectance near 633 nm missed the measured one by 4 percentage points in the median, but by 19 to 28 in copper, TiN and AuAl₂, and in an earlier test by 38 in VN."}, "notes": ["The spectrum is that of independent particles, without local fields or spin–orbit coupling. The free electrons' damping isn't calculated, but taken as 0.1 eV. The transitions between bands are smeared by 0.1 eV, and their lifetimes, which would smooth peaks and dips, are left out.", "A reflectance is a flat surface's at normal incidence, and the colour is that of its mirror reflection in daylight. They and ε are means over polarisations. The film is free-standing and has that mean ε, and the sunlight is AM1.5G. The sphere is far smaller than the wavelength, and a value for a range is a mean over photon energy.", "These are the figures of the magnetic order that is given, and can change much with that order. The plasma energy and colour can be far off if the moments are false.", "The lowest plasmon is taken as the first energy at which ε₁ rises through zero with an ε₂ under 2, or under 5 if that zero is sharp. The strongest peak of energy loss can lie far higher. Over 8 eV ε₁ often grazes zero, so the plasmon can be many eV wide, and another zero could have counted. Its energy hasn't been tested against measurement.", "The remaining notes are on the crystal's structure and ground state.", "r²SCAN can give a metal moments that are too large, or that the real one lacks, and can choose the wrong order."], "values": {"unscreened_plasma_energy_of_free_electrons_eV": 4.08, "least_unscreened_plasma_energy_over_polarisations_eV": 3.98, "polarisation_of_plasmon_and_onset": "none, as they are those of the mean ε", "lowest_plasmon_eV": 19.32, "interband_onset_eV": null, "reflectance_percent": {"450 nm": 55, "550 nm": 58, "633 nm": 59, "650 nm": 59}, "permittivity_at_633_nm": {"ε1": -0.34, "ε2": 27}, "interband_ε2": {"0.5 eV": 34, "0.75 eV": 36, "1 eV": 40, "1.25 eV": 32, "1.5 eV": 28, "2 eV": 26, "3 eV": 15, "5 eV": 6.2}, "plasmonic_quality_−ε1/ε2_at_633_nm": 0.01, "colour_CIELAB": {"L*": 80, "a*": 0, "b*": 2, "C*": 2}, "sunlight_absorbed_by_an_opaque_piece_percent": 41, "daylight_through_a_10_nm_film_percent": 19, "width_of_hyperbolic_range_eV": 0.0, "absorption_of_a_small_sphere_in_water_um2_per_um3": {"400 to 700 nm": 14, "700 to 1350 nm": 4.4}, "mean_interband_ε2_from_800_to_2500_nm": 34}, "structure": {"cell": {"a": 4.207, "c": 5.935}, "sites": [["Ni", "1a", 0, 0, 0], ["Rh", "4i", 0, 0.5, 0.2527], ["Zn", "1b", 0, 0, 0.5], ["Zn", "1c", 0.5, 0.5, 0], ["Ge", "1d", 0.5, 0.5, 0.5]], "relaxed_in": "r²SCAN", "starting_structure": "a calculated one from the Open Quantum Materials Database"}, "ground_state": {"method": "r²SCAN", "program": "dft", "energy_above_hull_meV_per_atom": 34, "magnetic_order": "ferromagnetic"}, "notes_on_the_results": {"notes": ["The free electrons' plasma energy is 4.08 eV (4.1 across c and 4.0 along c). The mean ε₁ first rises through zero at 0.64 eV, but with an ε₂ of 38 that is too damped to count as a plasmon. The lowest zero that is sharp, or has little loss, is the plasmon at 19.32 eV.", "Up to 8 eV, the mean ε₂ of the transitions between bands has a local peak of 44 at 0.9 eV. It is already over 1 at 0.3 eV, the lowest energy that is looked at, so no onset is given. A clear window, in which it stays under 1 just above the plasmon, is looked for only where the plasmon lies under 5 eV.", "The absorption of a small sphere of it in water has no strong, clear peak between 0.5 and 5 eV, but rises to 59 μm² per μm³ by 5 eV. The sphere's plasmon needs ε₁ near −3.5 and a small ε₂.", "From 7.79 eV to 7.96 eV, ε₁ is negative for one polarisation and positive for another, and that is the widest of several such stretches. But to count as hyperbolic it has to be larger in size than ε₂ in both, and no such range is 0.05 eV wide. Within that stretch it comes nearest at 7.84 eV, where ε is −0.35 + 7.0i across c and 0.29 + 6.3i along c."]}, "run_times": {"this_property": ["r²SCAN single point with independent-particle optics (8 atoms, 810 k-points, 405-point k-mesh for the optics, 124 bands, k·p interpolation between the k-points, spin-polarised): 2.4 min on 4 vCPUs (AMD EPYC)."]}}